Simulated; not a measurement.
{"formula": "Zr2NiP2", "space_group": "P6_3/mmc", "property": "surface energy and work function", "of": {"face": "(1 0 -1 4)", "termination": "P, with Zr at 0.25 Å beneath it as cut"}, "method": {"name": "r²SCAN on a slab", "program": "dft", "known_error": "In our r²SCAN tests, work functions were 0.2 eV too low on average and up to 0.7 (37 faces of 16 crystals), and five elements' mean surface energies within 21% of measurement; compounds' are untested."}, "notes": ["The slab has no spin, so any moment that Ni would take up at the face is left out.", "The surface stress is rough: in our test on one face of a metal, it went from 0.8 to 1.9 N/m with the mesh and the thickness.", "The cut breaks 23.0 Zr–Zr (3.62 to 3.75 Å), 17.3 Zr–P (2.61 to 2.84 Å), 8.6 Zr–Ni (2.84 Å) and 2.9 Ni–P (2.17 Å) bonds per nm², for the two new faces together.", "The slab is bare and stoichiometric. A learned potential (PET-OMat) chose its cut and starting positions, from which r²SCAN relaxed it. A reconstruction may have been missed, and no other thickness was tried."], "structure": {"cell": {"a": 3.753, "c": 13.162}, "sites": [["Zr", "4f", "1/3", "2/3", 0.6102], ["Ni", "2b", 0, 0, 0.25], ["P", "2a", 0, 0, 0], ["P", "2c", "1/3", "2/3", 0.25]], "relaxed_in": "r²SCAN", "starting_structure": "a calculated one from the Materials Project", "slab": {"atoms": 50, "thickness_A": 11.6, "surface_cell": {"a": 3.75, "b": 18.5, "gamma": 90.0}}}, "values": {"surface_energy_J_per_m2": 1.75, "work_function_eV": 3.96, "tensile_surface_stress_averaged_over_directions_N_per_m": 1.7, "outer_atoms_move_out_from_slab_middle_A": {"P": -0.09}}, "ground_state": {"method": "r²SCAN", "program": "dft", "energy_above_hull_meV_per_atom": 0, "magnetic_order": "none"}, "run_times": {"this_property": ["The learned potential PET-OMat, first guess at the structure, which DFT may not use (10 atoms): 9 s on 4 vCPUs (AMD EPYC).", "The learned potential PET-OMat, screening and relaxations of candidate slabs, 3 runs (at most 112 atoms): from 32 s (1 face) to 5.4 min (14 faces) on 16 vCPUs (AMD EPYC), summing to 7.6 min.", "r²SCAN relaxation in a fixed cell, 3 runs (cell with vacuum): from 11 s (10 atoms, 100 k-points, 5 steps) to 74 s (50 atoms, 20 k-points, 7 steps) on 16 vCPUs (AMD EPYC), summing to 2.3 min.", "r²SCAN single point, 3 runs: from 47 s (10 atoms, 1,305 k-points) to 59 s (50 atoms, 45 k-points, cell with vacuum) on 16 vCPUs (AMD EPYC), summing to 2.6 min.", "r²SCAN single point, 3 runs (10 atoms): from 23 s (1,125 k-points) to 97 s (1,500 k-points) on 4 vCPUs (AMD EPYC), summing to 2.5 min.", "Together these used 3.5 vCPU-hours.", "These runs were for 3 cuts of its faces together."]}}